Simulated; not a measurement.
{"what": "The passage of one Ag atom through monolayer h-BN with a four-atom hole (one N and its three neighbours).", "series": ["Metals through monolayer h-BN with a four-atom hole (one N and its three neighbours) (the metal changes)", "Ag through openings in monolayer h-BN (the opening changes)"], "method": "Plane-wave PAW DFT in our DFT code, with a smooth cutoff about 510 eV, Gaussian smearing of 0.01 eV, a dipole correction and a search for lower electronic states at each minimum and top. Structures, and every value that names no other method, are from r²SCAN+rVV10 on Γ alone, at its own lattice constant. The values of HSE06+rVV10, rev-vdW-DF2, RPBE are single points at those structures, and not their own minima or saddles. HSE06's rVV10 has our DFT code's own fitted damping. RPBE has no dispersion. The periodic cell is neutral, with one guest, and the sheet free-standing, with no substrate, metal film or field. Energies are static, with no zero-point or thermal terms, and with collinear spin and no spin–orbit coupling.", "search": "The learned potential PET-MAD-S 1.6 proposed the structures: it dropped the atom on up to ten spots of each face (or of one, where they're alike) and put it at 16 random places in the sheet, all within 3.1 Å of the defect's middle, and relaxed 1 way through, of which 1 had its minima relaxed in DFT. The minima and tops given here were then relaxed in r²SCAN+rVV10, with every atom free and the cell fixed, the tops by a climbing elastic band. The atom was also dropped into the widest channel, and straight over the potential's best landing, in r²SCAN+rVV10 itself. The path is the lowest over all those hops, which may be joined through copies by symmetry. Hops that looked far lower than the highest weren't climbed. No path was tried on which the atom stays behind in place of one of the sheet's, so a lower route may exist.", "lab_check": "The barriers are unchecked, as we found no measured one for a metal's passage through a known opening. Against related measurements, mostly on supported sheets or bulk crystals, r²SCAN+rVV10 missed two of our marks. Taking a top under the free atom's energy plus 0.3 eV as passable, it gave 4 of 5 reported outcomes (3 of them inferred with DFT's help), but not the only one that was blocked, Au at bilayer silica. For K on graphene it gave a binding 46% (0.46 eV) stronger, and a height just over 7% lower, than those on graphite, against marks of 25% and 7%. It met our marks on 6 bond lengths in graphene's holes (1.2% off on average; 4 are EXAFS fits of N-doped carbon powders) and on adatoms' sites and magnetism (5 of 6 right, but not Co's site).", "known_errors": "The search can miss a lower path or minimum. A second one, with other random starts and twice the effort, moved 5 of 58 random cases' barriers by over 0.1 eV: one down by 0.4 eV (53%), and four up by 8 to 14%. Another learned potential led DFT to a barrier over 0.1 eV lower in 2 of 27 (by 4 to 5%), and to such a deeper minimum in 1 of 28 (by 7% of its binding). Cells about twice as large moved 10 barriers by 0.05 eV on average (1.5% of their mean, but 45% of the smallest), and their binding energies by up to 7%, though the cases that depend most on the k-mesh weren't among them. In 4 cases VASP, on the same structures, differed by up to 0.02 eV in the barrier (at most 8%) and up to 0.13 eV in the binding energy (29% of that one).", "definitions": "A minimum counts if the guest has pulled none of the sheet's atoms from its place and lies within 3.9 Å of the defect's axis, or else only where no other was found. A landing is the lowest such one that an atom dropped from that side relaxed into, which can lie within the sheet, or at which the proposed paths stopped at over 0.5 Å from the middle on that side, if the way from there has the same top. A barrier is the path's top over that landing, so it leaves out the energy to get away again afterwards. The binding energy is the free atom's and the empty sheet's, less that of the deepest minimum that counts, which needn't lie on the path. A height is over the sheet's middle plane, as that lies about the atom. The solid metal is fcc Ag.", "empty_sheet": {"cell": "B33N35", "unstrained_lattice_constant_A": 2.499, "faces_are_alike": true, "widest_straight_channel_radius_to_the_nuclei_A": 2.3, "buckling_A": 0.0, "cell_moment_muB": {"r²SCAN+rVV10": 0.0, "HSE06+rVV10": 0.0, "rev-vdW-DF2": 0.0, "RPBE": 0.0}, "highest_filled_and_lowest_empty_level_from_the_upper_vacuum_eV": {"r²SCAN+rVV10": [-5.93, -3.62], "HSE06+rVV10": [-6.51, -3.04]}, "about": "This is the lowest form that was found from starts near the plain cut. One whose atoms have hopped to other sites could be lower.", "largest_move_as_the_opening_relaxed_A": 0.48}, "free_atom_moment_muB": {"r²SCAN+rVV10": 1.0, "HSE06+rVV10": 1.0, "rev-vdW-DF2": 1.0, "RPBE": 1.0}, "outcome": "In r²SCAN+rVV10 the opening holds the atom 4.2 eV more tightly than the perfect sheet does, so getting away costs more than passing.", "energies": {"barrier_from_above_eV": {"r²SCAN+rVV10": 0.04, "HSE06+rVV10": 0.05, "rev-vdW-DF2": 0.03, "RPBE": 0.05}, "binding_energy_eV": {"r²SCAN+rVV10": 4.48, "HSE06+rVV10": 3.87, "rev-vdW-DF2": 3.14, "RPBE": 2.1}, "top_over_the_free_atom_eV": {"r²SCAN+rVV10": -4.43, "HSE06+rVV10": -3.82, "rev-vdW-DF2": -3.11, "RPBE": -2.06}, "deepest_minimum_over_the_solid_metal_eV": {"r²SCAN+rVV10": -1.31}, "top_over_the_solid_metal_eV": {"r²SCAN+rVV10": -1.27}, "deepest_minimum_over_an_adatom_on_the_perfect_sheet_eV": {"r²SCAN+rVV10": -4.18, "HSE06+rVV10": -3.69, "rev-vdW-DF2": -2.97, "RPBE": -2.33}, "top_over_an_adatom_on_the_perfect_sheet_eV": {"r²SCAN+rVV10": -4.14, "HSE06+rVV10": -3.64, "rev-vdW-DF2": -2.94, "RPBE": -2.28}}, "agreement": {"barrier_from_above": "The 4 functionals span 0.02 eV, and agree on the sign.", "binding_energy": "The 4 functionals span 2.38 eV (53% of r²SCAN+rVV10's value), and agree on the sign.", "top_over_the_free_atom": "The 4 functionals span 2.37 eV (53% of r²SCAN+rVV10's value), and agree on the sign."}, "landing_from_above": {"height_A": 0.11, "nearest_neighbours_A": {"N": [1.97, 2.06, 2.29], "B": [2.47]}, "guest_hirshfeld_moment_muB": 0.0, "guest_bader_charge_e": 0.94, "largest_move_of_a_sheet_atom_A": 0.7, "cell_moment_muB": {"r²SCAN+rVV10": 1.0, "HSE06+rVV10": 1.0, "rev-vdW-DF2": 1.0, "RPBE": 1.0}, "highest_filled_and_lowest_empty_level_from_the_upper_vacuum_eV": {"r²SCAN+rVV10": [-5.94, -5.22], "HSE06+rVV10": [-6.49, -4.98]}}, "top_of_the_path": {"height_A": 0.12, "nearest_neighbours_A": {"N": [1.97, 2.07, 2.28], "B": [2.46]}, "guest_hirshfeld_moment_muB": 0.01, "guest_bader_charge_e": 0.94, "largest_move_of_a_sheet_atom_A": 0.74, "cell_moment_muB": {"r²SCAN+rVV10": 1.0, "HSE06+rVV10": 1.0, "rev-vdW-DF2": 1.0, "RPBE": 1.0}, "highest_filled_and_lowest_empty_level_from_the_upper_vacuum_eV": {"r²SCAN+rVV10": [-5.98, -5.25], "HSE06+rVV10": [-6.53, -5.03]}, "energy_of_bending_the_sheet_alone_eV": 0.84}, "path": {"about": "From above to below, in r²SCAN+rVV10. Energies count from the landing from above, and the images' include the smearing's entropy.", "steps": [{"minimum_eV": 0.0, "height_A": 0.11, "nearest_neighbours_A": {"N": [1.97, 2.06, 2.29], "B": [2.47]}}, {"hop": "climbed", "top_eV": 0.04, "images_height_A": [0.11, 0.13, 0.12, 0.11, 0.07], "images_eV": [0.0, 0.01, 0.04, 0.03, -0.01], "images_cell_moment_muB": [1.0, 1.0, 1.0, 1.0, 1.0]}, {"minimum_eV": -0.01, "height_A": 0.07, "nearest_neighbours_A": {"N": [1.97, 2.07, 2.28], "B": [2.46]}}, {"hop": "climbed", "top_eV": 0.04, "images_height_A": [0.07, 0.12, 0.12, 0.1, -0.07], "images_eV": [-0.01, 0.03, 0.04, 0.01, -0.01], "images_cell_moment_muB": [1.0, 1.0, 1.0, 1.0, 1.0]}, {"minimum_eV": -0.01, "height_A": -0.07, "nearest_neighbours_A": {"N": [1.97, 2.07, 2.28], "B": [2.46]}}, {"hop": "a copy of another by symmetry", "top_eV": 0.04, "images_height_A": [-0.07, -0.11, -0.12, -0.13, -0.11], "images_eV": [-0.01, 0.03, 0.04, 0.01, 0.0], "images_cell_moment_muB": [1.0, 1.0, 1.0, 1.0, 1.0]}, {"minimum_eV": 0.0, "height_A": -0.11, "nearest_neighbours_A": {"N": [1.97, 2.06, 2.29], "B": [2.47]}}], "crosses_this_far_from_the_axis_A": 0.8, "higher_paths_tops_eV": [0.16]}, "structures": {"about": "Cartesian positions in Å, from r²SCAN+rVV10, of the guest and of 24 of the sheet's atoms about its way.", "cell": [[14.996, 0.0, 0.0], [-7.498, 12.987, 0.0], [0.0, 0.0, 14.0]], "empty": ["B -2.51 2.80 0.00", "N -1.40 1.83 0.00", "B 1.17 -3.57 0.00", "N 2.45 -4.28 0.00", "N 0.89 -2.13 0.00", "N 2.29 0.29 0.00", "B 0.00 2.41 0.00", "N 1.40 1.83 0.00", "N 0.00 4.07 0.00", "B 3.66 -3.52 0.00", "B 2.09 -1.20 0.00", "N 3.52 -2.03 0.00", "B 3.68 0.77 0.00", "B 2.51 2.80 0.00", "N 3.78 2.18 0.00", "N -2.45 -4.28 0.00", "N -3.52 -2.03 0.00", "B -3.68 0.77 0.00", "N -2.29 0.29 0.00", "N -3.78 2.18 0.00", "B -1.17 -3.57 0.00", "N 0.00 -4.37 0.00", "B -2.09 -1.20 0.00", "N -0.89 -2.12 0.00"], "landing_from_above": ["Ag 0.26 -0.72 0.01", "B -2.53 2.87 0.13", "N -1.28 2.20 0.26", "B 1.26 -3.63 -0.12", "N 2.52 -4.35 -0.07", "N 1.40 -2.26 -0.46", "N 2.45 -0.07 -0.17", "B -0.02 2.82 -0.03", "N 1.23 2.27 -0.34", "N -0.01 4.31 0.05", "B 3.78 -3.64 -0.09", "B 2.60 -1.47 -0.27", "N 3.82 -2.21 -0.16", "B 3.66 0.69 -0.07", "B 2.49 2.87 -0.13", "N 3.72 2.14 -0.05", "N -2.48 -4.29 0.09", "N -3.74 -2.14 0.00", "B -3.77 0.76 -0.06", "N -2.57 0.01 -0.26", "N -3.78 2.18 0.05", "B -1.21 -3.54 0.11", "N 0.01 -4.31 0.06", "B -2.47 -1.40 0.00", "N -1.25 -2.10 0.17"], "top_of_the_path": ["Ag 0.28 -0.72 0.03", "B -2.55 2.87 0.04", "N -1.31 2.23 0.11", "B 1.26 -3.62 -0.16", "N 2.52 -4.34 -0.14", "N 1.40 -2.25 -0.52", "N 2.46 -0.07 -0.25", "B -0.01 2.81 0.14", "N 1.25 2.23 0.27", "N -0.01 4.30 0.13", "B 3.79 -3.64 -0.16", "B 2.60 -1.47 -0.34", "N 3.82 -2.21 -0.23", "B 3.67 0.69 -0.08", "B 2.51 2.86 0.13", "N 3.74 2.14 0.03", "N -2.47 -4.29 0.13", "N -3.74 -2.13 0.03", "B -3.78 0.76 -0.08", "N -2.58 0.01 -0.23", "N -3.80 2.18 -0.01", "B -1.21 -3.54 0.13", "N 0.01 -4.30 0.05", "B -2.47 -1.40 0.04", "N -1.25 -2.10 0.21"]}, "run_times": ["relaxation with r²SCAN+rVV10 in our DFT code (2 atoms): 4 s on 8 vCPUs (AMD EPYC).", "starting structures, relaxed by the learned potential PET-MAD-S 1.6 (68 atoms): 63 s on 4 vCPUs (AMD EPYC).", "r²SCAN+rVV10 relaxations in our DFT code, with searches for lower electronic states, 22 runs (68 to 69 atoms): 26 to 459 s each on 16 vCPUs (AMD EPYC, Intel Xeon).", "a search for resting places and paths, by the learned potential PET-MAD-S 1.6 (69 atoms): 211 s on 8 vCPUs (AMD EPYC).", "r²SCAN+rVV10 climbing elastic band in our DFT code, with a search for lower electronic states at its top, 3 runs (69 atoms): 661 to 1,101 s each on 16 vCPUs (AMD EPYC, Intel Xeon).", "single points in our DFT code, with searches for lower electronic states, by r²SCAN+rVV10, rev-vdW-DF2, RPBE, 4 runs (1 to 69 atoms): 39 to 228 s each on 16 vCPUs (AMD EPYC).", "HSE06+rVV10 single point in our DFT code, started from r²SCAN+rVV10's, with searches for lower electronic states, 4 runs (1 to 69 atoms): 16 to 29 s each on one H200.", "single points in our DFT code, with searches for lower electronic states, by r²SCAN+rVV10 (68 atoms): 195 s on 16 vCPUs (AMD EPYC).", "r²SCAN+rVV10 relaxation of the solid metal in our DFT code (1 atoms): 7 s on 8 vCPUs (AMD EPYC)."]}